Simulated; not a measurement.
{"material": "amorphous Zn₀.₈Si₀.₂O₀.₈₇N₀.₂₂ on GaN", "family": "amorphous insulators on GaN and silicon carbide", "design": {"channel": "GaN", "host": "Zn", "guest": "Si", "share": 0.2, "nitrogen": 0.2}, "what": "one periodic stack of amorphous Zn₀.₈Si₀.₂O₀.₈₇N₀.₂₂ and GaN(0001), with two interfaces", "formula": "Ga120Zn56H18N136O69Si14", "method": "Quenched from the melt with the learned potential PET-MAD, and partly relaxed in r²SCAN with the channel's inner planes held. The barriers use this stack's line-up, HSE06 edges for the channel, and dielectric-dependent PBE0 edges for the vibrating glass. The channel is two mirrored halves, whose backs are capped with hydrogen and face each other across a gap.", "check_against_measurements": {"summary": "Barriers for holes were compared with 18 photoemission values from three groups, mostly of simple oxides on GaN. A change of insulator within one group's values was 0.63 eV off, against 1.03 eV for predicting no change, but among the metal oxides alone it was hardly better than predicting no change. Barriers for electrons failed the same check (1.6 eV off, no better than no change), and oxynitrides, the interface's own dipole and the other properties are unchecked.", "properties": {"barrier for holes": {"bar": "missed, with an error in a change of 0.63 eV, where 0.5 was allowed and predicting no change gives 1.03", "least_change_taken_as_resolved": "0.65 eV"}}, "failed": {"barrier for electrons": "an error in a change of 1.63 eV, against a bar of 0.50 and 1.60 for predicting no change"}}, "known_limit": "Against 12 measured cases on GaN and SiC, ten of this method's conduction edges were within about 0.8 eV, as often high as low. MgO's was about 3 eV too low, and that of an oxide of Al and Ti 1.5 eV too high. So a change in the barrier for electrons between insulators was no better than predicting none.", "caveats": ["By our own rule, a cell is partly crystallised if its cations' strongest Bragg peak is over half a perfect crystal's. Glassy ones have 0.15 to 0.4 of it, and some lie between.", "The hybrid's gaps of these glasses can miss those of real films by about 2 eV either way. Silica's is 9.9 eV against a measured 8.9 (Afanas'ev and Stesmans, 2000), and MgO's barriers on GaN are 2.3 eV for holes and 0.1 for electrons, against a measured 1.2 and 2.8 (Supardan and colleagues, 2019)."], "against_photoemission": "This very pair wasn't compared. In the check's ZnO on GaN, the barrier for holes is 0.71 eV below one group's measured value. Nitrogen moves the valence edge, and this design may miss by another amount.", "quench_ps": 14.4, "partly_crystallised": false, "strongest_bragg_peak_of_the_cations": 0.175, "barriers_ev": {"electrons": 0.783, "holes": -0.4}, "r2scan_gap_at_one_k_point_ev": 0.804, "largest_force_left_ev_angstrom": 0.037, "structure_from_learned_potential": {"lattice_angstrom": [[9.567, 5.524, 0.0], [-9.567, 5.524, 0.0], [0.0, 0.0, 50.741]], "sites_fractional": [["Ga", 0.9986, 0.4988, 0.5529], ["Ga", 0.1631, 0.8273, 0.5517], ["Ga", 0.9975, 0.9977, 0.5543], ["Ga", 0.1686, 0.332, 0.5517], ["Ga", 0.334, 0.6648, 0.5476], ["Ga", 0.3418, 0.1593, 0.5561], ["Ga", 0.4943, 0.4948, 0.555], ["Ga", 0.6671, 0.828, 0.5504], ["Ga", 0.5075, 0.9977, 0.5535], ["Ga", 0.67, 0.3338, 0.5536], ["Ga", 0.8211, 0.6577, 0.5539], ["Ga", 0.8356, 0.1669, 0.5494], ["N", 0.1635, 0.6628, 0.5392], ["N", 0.3364, 0.9923, 0.5413], ["N", 0.1705, 0.1622, 0.5428], ["N", 0.3331, 0.4951, 0.5388], ["N", 0.5028, 0.8342, 0.5393], ["N", 0.5003, 0.3312, 0.5417], ["N", 0.6578, 0.6584, 0.5399], ["N", 0.8356, 0.9981, 0.5393], ["N", 0.6662, 0.1649, 0.54], ["N", 0.8342, 0.4989, 0.54], ["N", 0.9953, 0.83, 0.5413], ["N", 0.0025, 0.334, 0.54], ["Ga", 0.1651, 0.666, 0.5009], ["Ga", 0.3341, 0.9995, 0.5022], ["Ga", 0.1675, 0.1653, 0.5028], ["Ga", 0.3343, 0.4985, 0.5009], ["Ga", 0.5012, 0.835, 0.5009], ["Ga", 0.4999, 0.3334, 0.5028], ["Ga", 0.6652, 0.6645, 0.5016], ["Ga", 0.8344, 0.9995, 0.5011], ["Ga", 0.6657, 0.1667, 0.5015], ["Ga", 0.8333, 0.5, 0.5019], ["Ga", 0.9985, 0.8327, 0.5023], ["Ga", 0.001, 0.3345, 0.5013], ["N", 0.0, 0.5, 0.4892], ["N", 0.1667, 0.8333, 0.4892], ["N", 0.0, 0.0, 0.4892], ["N", 0.1667, 0.3333, 0.4892], ["N", 0.3333, 0.6667, 0.4892], ["N", 0.3333, 0.1667, 0.4892], ["N", 0.5, 0.5, 0.4892], ["N", 0.6667, 0.8333, 0.4892], ["N", 0.5, 0.0, 0.4892], ["N", 0.6667, 0.3333, 0.4892], ["N", 0.8333, 0.6667, 0.4892], ["N", 0.8333, 0.1667, 0.4892], ["Ga", 0.0, 0.5, 0.4506], ["Ga", 0.1667, 0.8333, 0.4506], ["Ga", 0.0, 0.0, 0.4506], ["Ga", 0.1667, 0.3333, 0.4506], ["Ga", 0.3333, 0.6667, 0.4506], ["Ga", 0.3333, 0.1667, 0.4506], ["Ga", 0.5, 0.5, 0.4506], ["Ga", 0.6667, 0.8333, 0.4506], ["Ga", 0.5, 0.0, 0.4506], ["Ga", 0.6667, 0.3333, 0.4506], ["Ga", 0.8333, 0.6667, 0.4506], ["Ga", 0.8333, 0.1667, 0.4506], ["N", 0.1667, 0.6667, 0.438], ["N", 0.3333, 1.0, 0.438], ["N", 0.1667, 0.1667, 0.438], ["N", 0.3333, 0.5, 0.438], ["N", 0.5, 0.8333, 0.438], ["N", 0.5, 0.3333, 0.438], ["N", 0.6667, 0.6667, 0.438], ["N", 0.8333, 1.0, 0.438], ["N", 0.6667, 0.1667, 0.438], ["N", 0.8333, 0.5, 0.438], ["N", 0.0, 0.8333, 0.438], ["N", 1.0, 0.3333, 0.438], ["Ga", 0.1667, 0.6667, 0.3994], ["Ga", 0.3333, 1.0, 0.3994], ["Ga", 0.1667, 0.1667, 0.3994], ["Ga", 0.3333, 0.5, 0.3994], ["Ga", 0.5, 0.8333, 0.3994], ["Ga", 0.5, 0.3333, 0.3994], ["Ga", 0.6667, 0.6667, 0.3994], ["Ga", 0.8333, 1.0, 0.3994], ["Ga", 0.6667, 0.1667, 0.3994], ["Ga", 0.8333, 0.5, 0.3994], ["Ga", 0.0, 0.8333, 0.3994], ["Ga", 1.0, 0.3333, 0.3994], ["N", 0.0, 0.5, 0.3868], ["N", 0.1667, 0.8333, 0.3868], ["N", 0.0, 0.0, 0.3868], ["N", 0.1667, 0.3333, 0.3868], ["N", 0.3333, 0.6667, 0.3868], ["N", 0.3333, 0.1667, 0.3868], ["N", 0.5, 0.5, 0.3868], ["N", 0.6667, 0.8333, 0.3868], ["N", 0.5, 0.0, 0.3868], ["N", 0.6667, 0.3333, 0.3868], ["N", 0.8333, 0.6667, 0.3868], ["N", 0.8333, 0.1667, 0.3868], ["Ga", 0.0, 0.5, 0.3482], ["Ga", 0.1667, 0.8333, 0.3482], ["Ga", 0.0, 0.0, 0.3482], ["Ga", 0.1667, 0.3333, 0.3482], ["Ga", 0.3333, 0.6667, 0.3482], ["Ga", 0.3333, 0.1667, 0.3482], ["Ga", 0.5, 0.5, 0.3482], ["Ga", 0.6667, 0.8333, 0.3482], ["Ga", 0.5, 0.0, 0.3482], ["Ga", 0.6667, 0.3333, 0.3482], ["Ga", 0.8333, 0.6667, 0.3482], ["Ga", 0.8333, 0.1667, 0.3482], ["N", 0.1667, 0.6667, 0.3356], ["N", 0.3333, 1.0, 0.3356], ["N", 0.1667, 0.1667, 0.3356], ["N", 0.3333, 0.5, 0.3356], ["N", 0.5, 0.8333, 0.3356], ["N", 0.5, 0.3333, 0.3356], ["N", 0.6667, 0.6667, 0.3356], ["N", 0.8333, 1.0, 0.3356], ["N", 0.6667, 0.1667, 0.3356], ["N", 0.8333, 0.5, 0.3356], ["N", 0.0, 0.8333, 0.3356], ["N", 1.0, 0.3333, 0.3356], ["H", 0.3333, 1.0, 0.3155], ["H", 0.1667, 0.1667, 0.3155], ["H", 0.3333, 0.5, 0.3155], ["H", 0.5, 0.8333, 0.3155], ["H", 0.6667, 0.6667, 0.3155], ["H", 0.6667, 0.1667, 0.3155], ["H", 0.8333, 0.5, 0.3155], ["H", 0.0, 0.8333, 0.3155], ["H", 1.0, 0.3333, 0.3155], ["Ga", 0.9981, 0.5081, 0.9964], ["Ga", 0.163, 0.8341, 0.0005], ["Ga", 0.0023, 0.0037, 0.9992], ["Ga", 0.165, 0.3348, 0.9995], ["Ga", 0.3352, 0.665, 0.0017], ["Ga", 0.3299, 0.1659, 0.0008], ["Ga", 0.4944, 0.4981, 0.0033], ["Ga", 0.6677, 0.8383, 0.007], ["Ga", 0.4957, 0.0, 0.9987], ["Ga", 0.6633, 0.3367, 0.9991], ["Ga", 0.8282, 0.6662, 0.0016], ["Ga", 0.8254, 0.1689, 0.9964], ["N", 0.1681, 0.6687, 0.0113], ["N", 0.3298, 0.9976, 0.0129], ["N", 0.1647, 0.1698, 0.013], ["N", 0.3303, 0.4992, 0.0142], ["N", 0.4988, 0.8353, 0.0131], ["N", 0.4961, 0.3324, 0.0131], ["N", 0.6613, 0.6669, 0.0142], ["N", 0.8359, 0.0045, 0.0125], ["N", 0.6597, 0.1686, 0.0115], ["N", 0.8317, 0.5009, 0.0122], ["N", 0.9958, 0.832, 0.0126], ["N", 0.997, 0.3384, 0.0099], ["Ga", 0.1657, 0.6663, 0.0508], ["Ga", 0.3332, 0.9996, 0.0512], ["Ga", 0.1667, 0.1675, 0.0512], ["Ga", 0.3322, 0.4991, 0.0522], ["Ga", 0.4985, 0.8341, 0.0521], ["Ga", 0.4998, 0.3321, 0.0516], ["Ga", 0.6663, 0.6658, 0.0528], ["Ga", 0.8364, 0.0034, 0.0515], ["Ga", 0.6662, 0.167, 0.0503], ["Ga", 0.8336, 0.4992, 0.0509], ["Ga", 0.9998, 0.8338, 0.0513], ["Ga", 0.9993, 0.3343, 0.0496], ["N", 0.0, 0.5, 0.0638], ["N", 0.1667, 0.8333, 0.0638], ["N", 0.0, 0.0, 0.0638], ["N", 0.1667, 0.3333, 0.0638], ["N", 0.3333, 0.6667, 0.0638], ["N", 0.3333, 0.1667, 0.0638], ["N", 0.5, 0.5, 0.0638], ["N", 0.6667, 0.8333, 0.0638], ["N", 0.5, 0.0, 0.0638], ["N", 0.6667, 0.3333, 0.0638], ["N", 0.8333, 0.6667, 0.0638], ["N", 0.8333, 0.1667, 0.0638], ["Ga", 0.0, 0.5, 0.1024], ["Ga", 0.1667, 0.8333, 0.1024], ["Ga", 0.0, 0.0, 0.1024], ["Ga", 0.1667, 0.3333, 0.1024], ["Ga", 0.3333, 0.6667, 0.1024], ["Ga", 0.3333, 0.1667, 0.1024], ["Ga", 0.5, 0.5, 0.1024], ["Ga", 0.6667, 0.8333, 0.1024], ["Ga", 0.5, 0.0, 0.1024], ["Ga", 0.6667, 0.3333, 0.1024], ["Ga", 0.8333, 0.6667, 0.1024], ["Ga", 0.8333, 0.1667, 0.1024], ["N", 0.1667, 0.6667, 0.115], ["N", 0.3333, 1.0, 0.115], ["N", 0.1667, 0.1667, 0.115], ["N", 0.3333, 0.5, 0.115], ["N", 0.5, 0.8333, 0.115], ["N", 0.5, 0.3333, 0.115], ["N", 0.6667, 0.6667, 0.115], ["N", 0.8333, 1.0, 0.115], ["N", 0.6667, 0.1667, 0.115], ["N", 0.8333, 0.5, 0.115], ["N", 0.0, 0.8333, 0.115], ["N", 1.0, 0.3333, 0.115], ["Ga", 0.1667, 0.6667, 0.1536], ["Ga", 0.3333, 1.0, 0.1536], ["Ga", 0.1667, 0.1667, 0.1536], ["Ga", 0.3333, 0.5, 0.1536], ["Ga", 0.5, 0.8333, 0.1536], ["Ga", 0.5, 0.3333, 0.1536], ["Ga", 0.6667, 0.6667, 0.1536], ["Ga", 0.8333, 1.0, 0.1536], ["Ga", 0.6667, 0.1667, 0.1536], ["Ga", 0.8333, 0.5, 0.1536], ["Ga", 0.0, 0.8333, 0.1536], ["Ga", 1.0, 0.3333, 0.1536], ["N", 0.0, 0.5, 0.1662], ["N", 0.1667, 0.8333, 0.1662], ["N", 0.0, 0.0, 0.1662], ["N", 0.1667, 0.3333, 0.1662], ["N", 0.3333, 0.6667, 0.1662], ["N", 0.3333, 0.1667, 0.1662], ["N", 0.5, 0.5, 0.1662], ["N", 0.6667, 0.8333, 0.1662], ["N", 0.5, 0.0, 0.1662], ["N", 0.6667, 0.3333, 0.1662], ["N", 0.8333, 0.6667, 0.1662], ["N", 0.8333, 0.1667, 0.1662], ["Ga", 0.0, 0.5, 0.2047], ["Ga", 0.1667, 0.8333, 0.2047], ["Ga", 0.0, 0.0, 0.2047], ["Ga", 0.1667, 0.3333, 0.2047], ["Ga", 0.3333, 0.6667, 0.2047], ["Ga", 0.3333, 0.1667, 0.2047], ["Ga", 0.5, 0.5, 0.2047], ["Ga", 0.6667, 0.8333, 0.2047], ["Ga", 0.5, 0.0, 0.2047], ["Ga", 0.6667, 0.3333, 0.2047], ["Ga", 0.8333, 0.6667, 0.2047], ["Ga", 0.8333, 0.1667, 0.2047], ["N", 0.1667, 0.6667, 0.2174], ["N", 0.3333, 1.0, 0.2174], ["N", 0.1667, 0.1667, 0.2174], ["N", 0.3333, 0.5, 0.2174], ["N", 0.5, 0.8333, 0.2174], ["N", 0.5, 0.3333, 0.2174], ["N", 0.6667, 0.6667, 0.2174], ["N", 0.8333, 1.0, 0.2174], ["N", 0.6667, 0.1667, 0.2174], ["N", 0.8333, 0.5, 0.2174], ["N", 0.0, 0.8333, 0.2174], ["N", 1.0, 0.3333, 0.2174], ["H", 0.3333, 1.0, 0.2375], ["H", 0.1667, 0.1667, 0.2375], ["H", 0.3333, 0.5, 0.2375], ["H", 0.5, 0.8333, 0.2375], ["H", 0.6667, 0.6667, 0.2375], ["H", 0.6667, 0.1667, 0.2375], ["H", 0.8333, 0.5, 0.2375], ["H", 0.0, 0.8333, 0.2375], ["H", 1.0, 0.3333, 0.2375], ["N", 0.8798, 0.3769, 0.7476], ["Zn", 0.7852, 0.6786, 0.8258], ["Zn", 0.6398, 0.631, 0.6115], ["Zn", 0.7444, 0.0896, 0.7682], ["Si", 0.0364, 0.3833, 0.741], ["Zn", 0.5471, 0.9674, 0.7081], ["Zn", 0.7033, 0.0627, 0.6573], ["O", 0.3989, 0.392, 0.7994], ["Si", 0.8757, 0.0495, 0.892], ["Zn", 0.3484, 0.9739, 0.817], ["Zn", 0.8547, 0.3719, 0.6544], ["O", 0.3566, 0.5133, 0.9211], ["O", 0.6967, 0.4787, 0.8369], ["O", 0.6511, 0.3814, 0.9641], ["O", 0.1167, 0.5335, 0.7249], ["O", 0.7947, 0.0054, 0.6265], ["N", 0.0064, 0.5613, 0.7915], ["O", 0.5654, 0.4051, 0.6891], ["O", 0.5522, 0.1551, 0.705], ["Zn", 0.3998, 0.624, 0.8931], ["O", 0.2056, 0.0164, 0.9202], ["N", 0.3781, 0.1419, 0.5923], ["Zn", 0.7429, 0.2066, 0.8903], ["Zn", 0.3129, 0.3706, 0.7617], ["N", 0.7911, 0.6405, 0.5904], ["Zn", 0.9217, 0.9175, 0.7556], ["Zn", 0.5464, 0.2353, 0.6688], ["Zn", 0.0614, 0.9008, 0.7081], ["O", 0.3517, 0.6765, 0.7977], ["Zn", 0.2653, 0.2194, 0.8165], ["Zn", 0.0066, 0.7533, 0.6566], ["N", 0.9297, 0.7101, 0.6941], ["Zn", 0.6435, 0.0838, 0.9398], ["O", 0.2152, 0.3686, 0.9643], ["O", 0.4032, 0.252, 0.6464], ["O", 0.476, 0.9671, 0.963], ["N", 0.0227, 0.0044, 0.9623], ["O", 0.0066, 0.3491, 0.6429], ["N", 0.4558, 0.4906, 0.5936], ["Zn", 0.8257, 0.5007, 0.6062], ["N", 0.5554, 0.0676, 0.905], ["Zn", 0.1784, 0.6582, 0.6039], ["O", 0.9841, 0.9822, 0.592], ["Zn", 0.169, 0.5376, 0.7867], ["O", 0.147, 0.8496, 0.9618], ["O", 0.7086, 0.4268, 0.7804], ["O", 0.605, 0.8915, 0.7724], ["O", 0.7983, 0.4797, 0.8868], ["O", 0.9583, 0.5496, 0.8454], ["O", 0.8463, 0.1516, 0.5863], ["O", 0.0009, 0.5761, 0.9624], ["Zn", 0.3772, 0.7463, 0.8347], ["O", 0.245, 0.666, 0.6774], ["Zn", 0.3317, 0.8425, 0.6593], ["Si", 0.8448, 0.4014, 0.7798], ["O", 0.9805, 0.7615, 0.8134], ["O", 0.526, 0.9061, 0.6691], ["Zn", 0.0512, 0.2232, 0.6633], ["Si", 0.0654, 0.6995, 0.9405], ["N", 0.8018, 0.1492, 0.9609], ["O", 0.6297, 0.7781, 0.703], ["N", 0.8076, 0.2433, 0.7952], ["O", 0.9059, 0.2025, 0.9016], ["O", 0.274, 0.5602, 0.6267], ["O", 0.8332, 0.4032, 0.6911], ["Zn", 0.5778, 0.7503, 0.7411], ["Zn", 0.4116, 0.8412, 0.7717], ["O", 0.4256, 0.8211, 0.7323], ["O", 0.0039, 0.0413, 0.8756], ["Si", 0.6471, 0.5139, 0.9529], ["O", 0.7842, 0.7096, 0.8795], ["O", 0.2006, 0.7178, 0.9248], ["O", 0.8867, 0.0306, 0.7783], ["Zn", 0.2642, 0.9758, 0.6106], ["Zn", 0.2106, 0.2316, 0.71], ["O", 0.0146, 0.2539, 0.7203], ["N", 0.3186, 0.2252, 0.7407], ["N", 0.131, 0.3745, 0.7669], ["Zn", 0.6735, 0.7908, 0.8639], ["O", 0.6583, 0.6617, 0.798], ["Zn", 0.462, 0.5878, 0.7936], ["Si", 0.7973, 0.4455, 0.8553], ["Zn", 0.1907, 0.4946, 0.6608], ["Zn", 0.6792, 0.1492, 0.8244], ["Zn", 0.9966, 0.2266, 0.7923], ["O", 0.5731, 0.0084, 0.5925], ["O", 0.1864, 0.0683, 0.6914], ["Zn", 0.9191, 0.0973, 0.9443], ["O", 0.2894, 0.9167, 0.7789], ["O", 0.9066, 0.8393, 0.6357], ["Si", 0.717, 0.0014, 0.5976], ["O", 0.5124, 0.9801, 0.8345], ["O", 0.6617, 0.2027, 0.6435], ["Zn", 0.7418, 0.2748, 0.7201], ["Si", 0.942, 0.9873, 0.6232], ["Zn", 0.6642, 0.5676, 0.7652], ["N", 0.9498, 0.7186, 0.9201], ["O", 0.3327, 0.6553, 0.5836], ["Zn", 0.3562, 0.8022, 0.946], ["Zn", 0.2671, 0.0495, 0.7566], ["O", 0.9248, 0.9845, 0.7178], ["Zn", 0.5374, 0.9443, 0.8743], ["Zn", 0.2928, 0.6764, 0.7127], ["O", 0.1766, 0.3693, 0.5886], ["O", 0.087, 0.1846, 0.8204], ["Zn", 0.4321, 0.4262, 0.665], ["N", 0.8502, 0.9432, 0.9179], ["Zn", 0.2263, 0.0729, 0.6552], ["Zn", 0.408, 0.3095, 0.6093], ["Si", 0.0406, 0.6582, 0.8215], ["Zn", 0.4706, 0.2684, 0.7183], ["Zn", 0.7261, 0.8645, 0.797], ["Zn", 0.3871, 0.0559, 0.9124], ["O", 0.315, 0.1338, 0.9652], ["O", 0.0019, 0.498, 0.5904], ["O", 0.0785, 0.8862, 0.7479], ["O", 0.7409, 0.0819, 0.7261], ["Zn", 0.9669, 0.7869, 0.6013], ["O", 0.8628, 0.5479, 0.6437], ["Zn", 0.5598, 0.7435, 0.6685], ["Si", 0.1737, 0.0141, 0.9519], ["O", 0.4013, 0.1664, 0.8178], ["Si", 0.8006, 0.6132, 0.9014], ["O", 0.8646, 0.1129, 0.6797], ["O", 0.7481, 0.2808, 0.855], ["O", 0.7652, 0.737, 0.7458], ["O", 0.743, 0.9968, 0.8716], ["Si", 0.8806, 0.0989, 0.7113], ["N", 0.4737, 0.742, 0.8659], ["O", 0.7693, 0.6615, 0.9663], ["O", 0.0764, 0.1141, 0.6372], ["Zn", 0.7577, 0.5323, 0.6778], ["O", 0.7933, 0.8607, 0.8321], ["O", 0.1466, 0.8049, 0.5888], ["N", 0.2027, 0.8855, 0.6441], ["O", 0.4782, 0.5573, 0.754], ["Si", 0.3172, 0.5164, 0.5992], ["O", 0.2052, 0.7601, 0.8289], ["O", 0.6965, 0.3302, 0.5891], ["Zn", 0.0731, 0.7623, 0.7752], ["Zn", 0.5549, 0.3583, 0.8094], ["O", 0.3656, 0.6491, 0.9654], ["O", 0.684, 0.8513, 0.5866], ["Zn", 0.8698, 0.8292, 0.944], ["Zn", 0.9943, 0.3264, 0.6051], ["O", 0.2379, 0.3602, 0.679], ["Zn", 0.0003, 0.9021, 0.9001], ["Zn", 0.5622, 0.1726, 0.6081], ["Zn", 0.7851, 0.752, 0.7075], ["O", 0.4955, 0.503, 0.9638], ["Zn", 0.964, 0.0238, 0.8384], ["Si", 0.3473, 0.5032, 0.952], ["O", 0.6627, 0.538, 0.9216], ["Zn", 0.9748, 0.5724, 0.7098], ["O", 0.5614, 0.6057, 0.6475]]}, "structure_after_r2scan": {"lattice_angstrom": [[9.567, 5.524, 0.0], [-9.567, 5.524, 0.0], [0.0, 0.0, 50.741]], "sites_fractional": [["Ga", 0.9995, 0.4982, 0.5535], ["Ga", 0.1644, 0.8275, 0.5527], ["Ga", 0.9987, 0.9977, 0.5545], ["Ga", 0.1697, 0.3323, 0.5518], ["Ga", 0.3354, 0.6655, 0.5479], ["Ga", 0.3427, 0.1591, 0.5568], ["Ga", 0.4953, 0.4947, 0.5554], ["Ga", 0.6682, 0.8291, 0.5508], ["Ga", 0.5091, 0.9988, 0.5543], ["Ga", 0.6709, 0.3344, 0.554], ["Ga", 0.8223, 0.6584, 0.5548], ["Ga", 0.8371, 0.1678, 0.55], ["N", 0.1644, 0.6631, 0.5395], ["N", 0.3373, 0.9922, 0.5415], ["N", 0.1715, 0.1625, 0.5428], ["N", 0.3346, 0.4959, 0.5387], ["N", 0.5041, 0.8353, 0.5394], ["N", 0.501, 0.3312, 0.5418], ["N", 0.6593, 0.6595, 0.5401], ["N", 0.8369, 0.9991, 0.5394], ["N", 0.6677, 0.1657, 0.5402], ["N", 0.8356, 0.4996, 0.5403], ["N", 0.997, 0.8302, 0.5416], ["N", 0.0034, 0.3342, 0.5399], ["Ga", 0.1649, 0.6661, 0.5014], ["Ga", 0.3342, 0.9994, 0.5026], ["Ga", 0.1677, 0.1653, 0.503], ["Ga", 0.3344, 0.4986, 0.501], ["Ga", 0.5014, 0.8353, 0.5012], ["Ga", 0.4999, 0.3334, 0.503], ["Ga", 0.6653, 0.6645, 0.502], ["Ga", 0.8346, 0.9997, 0.5013], ["Ga", 0.6659, 0.1668, 0.5018], ["Ga", 0.8335, 0.5002, 0.5022], ["Ga", 0.9988, 0.8326, 0.5027], ["Ga", 0.001, 0.3346, 0.5015], ["N", 0.0, 0.5, 0.4892], ["N", 0.1667, 0.8333, 0.4892], ["N", 0.0, 0.0, 0.4892], ["N", 0.1667, 0.3333, 0.4892], ["N", 0.3333, 0.6667, 0.4892], ["N", 0.3333, 0.1667, 0.4892], ["N", 0.5, 0.5, 0.4892], ["N", 0.6667, 0.8333, 0.4892], ["N", 0.5, 0.0, 0.4892], ["N", 0.6667, 0.3333, 0.4892], ["N", 0.8333, 0.6667, 0.4892], ["N", 0.8333, 0.1667, 0.4892], ["Ga", 0.0, 0.5, 0.4506], ["Ga", 0.1667, 0.8333, 0.4506], ["Ga", 0.0, 0.0, 0.4506], ["Ga", 0.1667, 0.3333, 0.4506], ["Ga", 0.3333, 0.6667, 0.4506], ["Ga", 0.3333, 0.1667, 0.4506], ["Ga", 0.5, 0.5, 0.4506], ["Ga", 0.6667, 0.8333, 0.4506], ["Ga", 0.5, 0.0, 0.4506], ["Ga", 0.6667, 0.3333, 0.4506], ["Ga", 0.8333, 0.6667, 0.4506], ["Ga", 0.8333, 0.1667, 0.4506], ["N", 0.1667, 0.6667, 0.438], ["N", 0.3333, 1.0, 0.438], ["N", 0.1667, 0.1667, 0.438], ["N", 0.3333, 0.5, 0.438], ["N", 0.5, 0.8333, 0.438], ["N", 0.5, 0.3333, 0.438], ["N", 0.6667, 0.6667, 0.438], ["N", 0.8333, 1.0, 0.438], ["N", 0.6667, 0.1667, 0.438], ["N", 0.8333, 0.5, 0.438], ["N", 0.0, 0.8333, 0.438], ["N", 1.0, 0.3333, 0.438], ["Ga", 0.1667, 0.6667, 0.3994], ["Ga", 0.3333, 1.0, 0.3994], ["Ga", 0.1667, 0.1667, 0.3994], ["Ga", 0.3333, 0.5, 0.3994], ["Ga", 0.5, 0.8333, 0.3994], ["Ga", 0.5, 0.3333, 0.3994], ["Ga", 0.6667, 0.6667, 0.3994], ["Ga", 0.8333, 1.0, 0.3994], ["Ga", 0.6667, 0.1667, 0.3994], ["Ga", 0.8333, 0.5, 0.3994], ["Ga", 0.0, 0.8333, 0.3994], ["Ga", 1.0, 0.3333, 0.3994], ["N", 0.0, 0.5, 0.3868], ["N", 0.1667, 0.8333, 0.3868], ["N", 0.0, 0.0, 0.3868], ["N", 0.1667, 0.3333, 0.3868], ["N", 0.3333, 0.6667, 0.3868], ["N", 0.3333, 0.1667, 0.3868], ["N", 0.5, 0.5, 0.3868], ["N", 0.6667, 0.8333, 0.3868], ["N", 0.5, 0.0, 0.3868], ["N", 0.6667, 0.3333, 0.3868], ["N", 0.8333, 0.6667, 0.3868], ["N", 0.8333, 0.1667, 0.3868], ["Ga", 0.0, 0.5, 0.3482], ["Ga", 0.1667, 0.8333, 0.3482], ["Ga", 0.0, 0.0, 0.3482], ["Ga", 0.1667, 0.3333, 0.3482], ["Ga", 0.3333, 0.6667, 0.3482], ["Ga", 0.3333, 0.1667, 0.3482], ["Ga", 0.5, 0.5, 0.3482], ["Ga", 0.6667, 0.8333, 0.3482], ["Ga", 0.5, 0.0, 0.3482], ["Ga", 0.6667, 0.3333, 0.3482], ["Ga", 0.8333, 0.6667, 0.3482], ["Ga", 0.8333, 0.1667, 0.3482], ["N", 0.1667, 0.6667, 0.3356], ["N", 0.3333, 1.0, 0.3356], ["N", 0.1667, 0.1667, 0.3356], ["N", 0.3333, 0.5, 0.3356], ["N", 0.5, 0.8333, 0.3356], ["N", 0.5, 0.3333, 0.3356], ["N", 0.6667, 0.6667, 0.3356], ["N", 0.8333, 1.0, 0.3356], ["N", 0.6667, 0.1667, 0.3356], ["N", 0.8333, 0.5, 0.3356], ["N", 0.0, 0.8333, 0.3356], ["N", 1.0, 0.3333, 0.3356], ["H", 0.3333, 1.0, 0.3155], ["H", 0.1667, 0.1667, 0.3155], ["H", 0.3333, 0.5, 0.3155], ["H", 0.5, 0.8333, 0.3155], ["H", 0.6667, 0.6667, 0.3155], ["H", 0.6667, 0.1667, 0.3155], ["H", 0.8333, 0.5, 0.3155], ["H", 0.0, 0.8333, 0.3155], ["H", 1.0, 0.3333, 0.3155], ["Ga", 0.9994, 0.5095, 0.9964], ["Ga", 0.1643, 0.8354, 0.0], ["Ga", 0.0039, 0.0053, 0.9986], ["Ga", 0.1667, 0.3369, 0.9993], ["Ga", 0.3368, 0.667, 0.0013], ["Ga", 0.331, 0.1673, 0.0005], ["Ga", 0.4958, 0.4999, 0.0028], ["Ga", 0.6689, 0.8397, 0.006], ["Ga", 0.4973, 0.0018, 0.9985], ["Ga", 0.6644, 0.3386, 0.9988], ["Ga", 0.8297, 0.6679, 0.0012], ["Ga", 0.8265, 0.1705, 0.9961], ["N", 0.1698, 0.6705, 0.0114], ["N", 0.3307, 0.9991, 0.0128], ["N", 0.1664, 0.1718, 0.0129], ["N", 0.3324, 0.5014, 0.0141], ["N", 0.5003, 0.8368, 0.0131], ["N", 0.4969, 0.3342, 0.013], ["N", 0.6624, 0.6681, 0.014], ["N", 0.8374, 0.0055, 0.0124], ["N", 0.6606, 0.1706, 0.0116], ["N", 0.8329, 0.5026, 0.0122], ["N", 0.9973, 0.8332, 0.0125], ["N", 0.9989, 0.3404, 0.0101], ["Ga", 0.166, 0.6667, 0.0505], ["Ga", 0.3333, 0.9997, 0.0509], ["Ga", 0.1668, 0.1677, 0.0509], ["Ga", 0.3324, 0.4993, 0.0519], ["Ga", 0.4988, 0.8342, 0.0518], ["Ga", 0.4997, 0.3323, 0.0513], ["Ga", 0.6664, 0.6661, 0.0524], ["Ga", 0.8364, 0.0032, 0.0512], ["Ga", 0.666, 0.1673, 0.0501], ["Ga", 0.8337, 0.4995, 0.0507], ["Ga", 1.0, 0.8339, 0.051], ["Ga", 0.9996, 0.3347, 0.0494], ["N", 0.0, 0.5, 0.0638], ["N", 0.1667, 0.8333, 0.0638], ["N", 0.0, 0.0, 0.0638], ["N", 0.1667, 0.3333, 0.0638], ["N", 0.3333, 0.6667, 0.0638], ["N", 0.3333, 0.1667, 0.0638], ["N", 0.5, 0.5, 0.0638], ["N", 0.6667, 0.8333, 0.0638], ["N", 0.5, 0.0, 0.0638], ["N", 0.6667, 0.3333, 0.0638], ["N", 0.8333, 0.6667, 0.0638], ["N", 0.8333, 0.1667, 0.0638], ["Ga", 0.0, 0.5, 0.1024], ["Ga", 0.1667, 0.8333, 0.1024], ["Ga", 0.0, 0.0, 0.1024], ["Ga", 0.1667, 0.3333, 0.1024], ["Ga", 0.3333, 0.6667, 0.1024], ["Ga", 0.3333, 0.1667, 0.1024], ["Ga", 0.5, 0.5, 0.1024], ["Ga", 0.6667, 0.8333, 0.1024], ["Ga", 0.5, 0.0, 0.1024], ["Ga", 0.6667, 0.3333, 0.1024], ["Ga", 0.8333, 0.6667, 0.1024], ["Ga", 0.8333, 0.1667, 0.1024], ["N", 0.1667, 0.6667, 0.115], ["N", 0.3333, 1.0, 0.115], ["N", 0.1667, 0.1667, 0.115], ["N", 0.3333, 0.5, 0.115], ["N", 0.5, 0.8333, 0.115], ["N", 0.5, 0.3333, 0.115], ["N", 0.6667, 0.6667, 0.115], ["N", 0.8333, 1.0, 0.115], ["N", 0.6667, 0.1667, 0.115], ["N", 0.8333, 0.5, 0.115], ["N", 0.0, 0.8333, 0.115], ["N", 1.0, 0.3333, 0.115], ["Ga", 0.1667, 0.6667, 0.1536], ["Ga", 0.3333, 1.0, 0.1536], ["Ga", 0.1667, 0.1667, 0.1536], ["Ga", 0.3333, 0.5, 0.1536], ["Ga", 0.5, 0.8333, 0.1536], ["Ga", 0.5, 0.3333, 0.1536], ["Ga", 0.6667, 0.6667, 0.1536], ["Ga", 0.8333, 1.0, 0.1536], ["Ga", 0.6667, 0.1667, 0.1536], ["Ga", 0.8333, 0.5, 0.1536], ["Ga", 0.0, 0.8333, 0.1536], ["Ga", 1.0, 0.3333, 0.1536], ["N", 0.0, 0.5, 0.1662], ["N", 0.1667, 0.8333, 0.1662], ["N", 0.0, 0.0, 0.1662], ["N", 0.1667, 0.3333, 0.1662], ["N", 0.3333, 0.6667, 0.1662], ["N", 0.3333, 0.1667, 0.1662], ["N", 0.5, 0.5, 0.1662], ["N", 0.6667, 0.8333, 0.1662], ["N", 0.5, 0.0, 0.1662], ["N", 0.6667, 0.3333, 0.1662], ["N", 0.8333, 0.6667, 0.1662], ["N", 0.8333, 0.1667, 0.1662], ["Ga", 0.0, 0.5, 0.2047], ["Ga", 0.1667, 0.8333, 0.2047], ["Ga", 0.0, 0.0, 0.2047], ["Ga", 0.1667, 0.3333, 0.2047], ["Ga", 0.3333, 0.6667, 0.2047], ["Ga", 0.3333, 0.1667, 0.2047], ["Ga", 0.5, 0.5, 0.2047], ["Ga", 0.6667, 0.8333, 0.2047], ["Ga", 0.5, 0.0, 0.2047], ["Ga", 0.6667, 0.3333, 0.2047], ["Ga", 0.8333, 0.6667, 0.2047], ["Ga", 0.8333, 0.1667, 0.2047], ["N", 0.1667, 0.6667, 0.2174], ["N", 0.3333, 1.0, 0.2174], ["N", 0.1667, 0.1667, 0.2174], ["N", 0.3333, 0.5, 0.2174], ["N", 0.5, 0.8333, 0.2174], ["N", 0.5, 0.3333, 0.2174], ["N", 0.6667, 0.6667, 0.2174], ["N", 0.8333, 1.0, 0.2174], ["N", 0.6667, 0.1667, 0.2174], ["N", 0.8333, 0.5, 0.2174], ["N", 0.0, 0.8333, 0.2174], ["N", 1.0, 0.3333, 0.2174], ["H", 0.3333, 1.0, 0.2375], ["H", 0.1667, 0.1667, 0.2375], ["H", 0.3333, 0.5, 0.2375], ["H", 0.5, 0.8333, 0.2375], ["H", 0.6667, 0.6667, 0.2375], ["H", 0.6667, 0.1667, 0.2375], ["H", 0.8333, 0.5, 0.2375], ["H", 0.0, 0.8333, 0.2375], ["H", 1.0, 0.3333, 0.2375], ["N", 0.8991, 0.4031, 0.7462], ["Zn", 0.796, 0.6859, 0.8266], ["Zn", 0.6417, 0.6314, 0.6128], ["Zn", 0.7519, 0.0898, 0.7686], ["Si", 0.0505, 0.3915, 0.7399], ["Zn", 0.5487, 0.9776, 0.7096], ["Zn", 0.7177, 0.0723, 0.6581], ["O", 0.4063, 0.3946, 0.7997], ["Si", 0.8839, 0.0577, 0.8918], ["Zn", 0.3606, 0.9828, 0.8177], ["Zn", 0.8701, 0.3796, 0.6554], ["O", 0.3582, 0.5148, 0.9207], ["O", 0.7063, 0.4845, 0.8372], ["O", 0.6533, 0.3861, 0.9643], ["O", 0.1292, 0.5287, 0.7204], ["O", 0.8029, 0.008, 0.6266], ["N", 0.016, 0.5701, 0.792], ["O", 0.5779, 0.4143, 0.6894], ["O", 0.5581, 0.1644, 0.7064], ["Zn", 0.4043, 0.6269, 0.8928], ["O", 0.2093, 0.0183, 0.92], ["N", 0.3809, 0.1409, 0.5928], ["Zn", 0.7498, 0.2107, 0.8897], ["Zn", 0.3204, 0.3744, 0.7622], ["N", 0.7933, 0.6425, 0.5912], ["Zn", 0.9251, 0.9173, 0.7572], ["Zn", 0.5626, 0.2434, 0.6699], ["Zn", 0.0588, 0.9059, 0.7096], ["O", 0.3607, 0.6815, 0.7983], ["Zn", 0.2728, 0.2264, 0.818], ["Zn", 0.0178, 0.7596, 0.6587], ["N", 0.938, 0.7107, 0.6959], ["Zn", 0.6495, 0.091, 0.9393], ["O", 0.2177, 0.3729, 0.9644], ["O", 0.4142, 0.2533, 0.6474], ["O", 0.4811, 0.9702, 0.963], ["N", 0.0265, 0.0068, 0.962], ["O", 0.0171, 0.3482, 0.6449], ["N", 0.4576, 0.4895, 0.5937], ["Zn", 0.8278, 0.501, 0.607], ["N", 0.5607, 0.0744, 0.9049], ["Zn", 0.1791, 0.6557, 0.605], ["O", 0.987, 0.9817, 0.5917], ["Zn", 0.1778, 0.5444, 0.7872], ["O", 0.1516, 0.8522, 0.9617], ["O", 0.7163, 0.4294, 0.7805], ["O", 0.6122, 0.8925, 0.7724], ["O", 0.8036, 0.4825, 0.8871], ["O", 0.9682, 0.5565, 0.8461], ["O", 0.8513, 0.1553, 0.5867], ["O", 0.0031, 0.5797, 0.9629], ["Zn", 0.3888, 0.7557, 0.8349], ["O", 0.3207, 0.6749, 0.6762], ["Zn", 0.3489, 0.851, 0.6608], ["Si", 0.8572, 0.4121, 0.7794], ["O", 0.9916, 0.7699, 0.8142], ["O", 0.5425, 0.9269, 0.6711], ["Zn", 0.0639, 0.2154, 0.6653], ["Si", 0.0684, 0.7008, 0.9405], ["N", 0.8059, 0.1542, 0.9609], ["O", 0.6246, 0.7638, 0.704], ["N", 0.82, 0.2513, 0.7936], ["O", 0.9139, 0.2096, 0.9023], ["O", 0.2692, 0.5568, 0.6261], ["O", 0.8368, 0.4043, 0.6914], ["Zn", 0.5863, 0.7525, 0.7419], ["Zn", 0.419, 0.8457, 0.7723], ["O", 0.4255, 0.8304, 0.733], ["O", 0.0123, 0.0505, 0.8754], ["Si", 0.6499, 0.5184, 0.9525], ["O", 0.7939, 0.7153, 0.8796], ["O", 0.2031, 0.7168, 0.925], ["O", 0.8941, 0.0333, 0.7799], ["Zn", 0.2719, 0.9758, 0.6121], ["Zn", 0.2223, 0.2375, 0.7109], ["O", 0.0195, 0.2523, 0.7215], ["N", 0.3292, 0.2297, 0.741], ["N", 0.1416, 0.3841, 0.7664], ["Zn", 0.6833, 0.7994, 0.8647], ["O", 0.6646, 0.664, 0.7992], ["Zn", 0.4683, 0.5905, 0.7945], ["Si", 0.8069, 0.4511, 0.8554], ["Zn", 0.2027, 0.4935, 0.6616], ["Zn", 0.6933, 0.1573, 0.8236], ["Zn", 0.0069, 0.2343, 0.7918], ["O", 0.5793, 0.0119, 0.5929], ["O", 0.1589, 0.0719, 0.6896], ["Zn", 0.9227, 0.103, 0.9433], ["O", 0.2996, 0.9245, 0.78], ["O", 0.9242, 0.8496, 0.6364], ["Si", 0.7234, 0.0045, 0.5982], ["O", 0.5262, 0.9868, 0.834], ["O", 0.6744, 0.2112, 0.6436], ["Zn", 0.7496, 0.2778, 0.7208], ["Si", 0.9527, 0.994, 0.6231], ["Zn", 0.6707, 0.569, 0.7665], ["N", 0.9532, 0.7209, 0.9206], ["O", 0.3362, 0.6564, 0.5837], ["Zn", 0.361, 0.8087, 0.9453], ["Zn", 0.2791, 0.0547, 0.7569], ["O", 0.9178, 0.9787, 0.7198], ["Zn", 0.5456, 0.9505, 0.8744], ["Zn", 0.3103, 0.6736, 0.7137], ["O", 0.1791, 0.3704, 0.5882], ["O", 0.0955, 0.1972, 0.8211], ["Zn", 0.4435, 0.4316, 0.6655], ["N", 0.8549, 0.9472, 0.9173], ["Zn", 0.2373, 0.0776, 0.6563], ["Zn", 0.4118, 0.3093, 0.6103], ["Si", 0.0513, 0.6661, 0.8223], ["Zn", 0.4877, 0.2894, 0.7195], ["Zn", 0.7305, 0.8661, 0.7979], ["Zn", 0.3918, 0.0615, 0.9121], ["O", 0.3185, 0.1364, 0.9651], ["O", 0.0033, 0.4956, 0.5908], ["O", 0.0881, 0.8949, 0.7488], ["O", 0.7472, 0.0891, 0.7269], ["Zn", 0.9704, 0.7847, 0.6029], ["O", 0.8774, 0.5553, 0.644], ["Zn", 0.5333, 0.7332, 0.6709], ["Si", 0.1774, 0.0163, 0.9516], ["O", 0.4091, 0.1736, 0.8206], ["Si", 0.8063, 0.6163, 0.9015], ["O", 0.8741, 0.1129, 0.6806], ["O", 0.7598, 0.2868, 0.8545], ["O", 0.7746, 0.7352, 0.7467], ["O", 0.7527, 0.0091, 0.8711], ["Si", 0.8849, 0.0995, 0.7123], ["N", 0.4837, 0.7491, 0.8663], ["O", 0.7707, 0.6655, 0.9663], ["O", 0.0889, 0.1255, 0.6353], ["Zn", 0.7705, 0.5394, 0.6784], ["O", 0.8013, 0.8665, 0.8329], ["O", 0.1508, 0.8051, 0.5899], ["N", 0.2149, 0.8883, 0.6461], ["O", 0.486, 0.5599, 0.7548], ["Si", 0.3197, 0.5169, 0.5992], ["O", 0.2157, 0.7676, 0.8299], ["O", 0.6952, 0.333, 0.5894], ["Zn", 0.0836, 0.7721, 0.7763], ["Zn", 0.5625, 0.3628, 0.8104], ["O", 0.3686, 0.6528, 0.9652], ["O", 0.6873, 0.8543, 0.5867], ["Zn", 0.8732, 0.8329, 0.9431], ["Zn", 0.003, 0.328, 0.6071], ["O", 0.2495, 0.3621, 0.6797], ["Zn", 0.0031, 0.9052, 0.899], ["Zn", 0.5674, 0.175, 0.6094], ["Zn", 0.7851, 0.7476, 0.7082], ["O", 0.4974, 0.5067, 0.9636], ["Zn", 0.969, 0.0341, 0.8381], ["Si", 0.3491, 0.5069, 0.9516], ["O", 0.6664, 0.5423, 0.9214], ["Zn", 0.963, 0.5648, 0.7153], ["O", 0.5615, 0.6106, 0.6478]]}, "definitions": "The barrier for holes is the channel's valence edge less the insulator's, and that for electrons is the insulator's conduction edge less the channel's. By our own rule, the glass's valence edge passes over one filled level for every 20 anions, which in oxides usually puts it 0.2 to 0.7 eV under the highest, and with nitrogen can put it further. Its conduction edge passes over up to as many empty levels that are spread over fewer than ten atoms.", "run_times": ["r²SCAN and HSE06 on the channel's crystal (4 atoms): 11 s on 16 vCPUs (Intel Xeon).", "melt, quench and vibrations of the glass with PET-MAD, 6 runs (136 atoms): 2,108 to 3,114 s each on 4 vCPUs (AMD EPYC, Intel Xeon).", "r²SCAN relaxation of the glass in the DFT code, 6 runs (136 atoms): 397 to 1,046 s each on 16 vCPUs (AMD EPYC, Intel Xeon).", "levels of the glass in the DFT code, once with HSE06 and twice with dielectric-dependent PBE0, 6 runs (136 atoms): 532 to 1,501 s each on 16 vCPUs (AMD EPYC, Intel Xeon).", "melt and quench of the insulator on the channel with PET-MAD, 10 runs (323 atoms): 772 to 1,917 s each on 16 vCPUs (AMD EPYC, Intel Xeon).", "r²SCAN relaxation of the stack in the DFT code, 10 runs (413 atoms): 379 to 1,086 s each on 16 vCPUs (AMD EPYC, Intel Xeon)."]}